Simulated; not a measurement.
{"formula": "Ba4SrAg", "space_group": "C2/c", "property": "electric field gradients and quadrupole couplings", "method": {"name": "r²SCAN", "program": "dft", "known_error": "In our tests on 74 crystals, 83 quadrupole couplings of various elements lay typically 10% from the measured ones, and within 25% four times in five, though small ones can be far off."}, "notes": ["The gradients are for atoms at rest. Vzz is the tensor's principal value of largest size. A coupling is the size of eQVzz/h, for the isotope's tabulated quadrupole moment Q (Stone, IAEA, INDC(NDS)-0833, 2021). A site's number counts its element's sites in the structure's order."], "caution": "Some of these results are doubtful; see the notes after them.", "structure": {"cell": {"a": 11.444, "b": 15.518, "c": 7.704, "beta": 106.44}, "sites": [["Ba", "8f", 0.1051, 0.162, 0.0516], ["Ba", "8f", 0.234, 0.4011, 0.3781], ["Sr", "4e", 0, 0.6096, 0.25], ["Ag", "4e", 0, 0.9984, 0.25]], "relaxed_in": "r²SCAN", "starting_structure": "a calculated one from the Alexandria database"}, "values": {"sites": {"Ba1": {"Vzz_1e21_V_per_m2": -4.28, "asymmetry": 0.51, "Vzz_axis": "at 34° to its shortest bond (to Ag)", "isotope": "137Ba", "quadrupole_coupling_size_MHz": 24.4, "highest_NQR_line_MHz": 12.7}, "Ba2": {"Vzz_1e21_V_per_m2": 3.6, "asymmetry": 0.71, "Vzz_axis": "at 70° to its shortest bond (to Ag)", "isotope": "137Ba", "quadrupole_coupling_size_MHz": 20.5, "highest_NQR_line_MHz": 11.1}, "Sr": {"Vzz_1e21_V_per_m2": -1.88, "asymmetry": 0.4, "isotope": "87Sr", "quadrupole_coupling_size_MHz": 13.9, "highest_NQR_line_MHz": 2.28}, "Ag": {"Vzz_1e21_V_per_m2": -5.66, "asymmetry": 0.81}}}, "ground_state": {"method": "r²SCAN", "program": "dft", "energy_above_hull_meV_per_atom": 79, "magnetic_order": "none", "kind_of_order_is_decided_in_this_method": false}, "notes_on_the_results": {"notes": ["At Sr and Ag, a coarser mesh of k-points may change the gradient by up to a quarter, or by 0.04 × 10²¹ V/m² where it is small.", "Where the asymmetry is near 1, Vzz's sign and axis say little.", "The remaining notes are on the crystal's structure and ground state.", "A rougher run with a net moment of 2 μB held in the primitive cell lay 11.7 meV per atom lower, so a state with moments probably lies lower."]}, "run_times": {"this_property": ["r²SCAN single point with electric field gradients, 2 runs (12 atoms): 19 s (150 k-points) and 39 s (324 k-points) on 16 vCPUs (Intel Xeon)."]}}